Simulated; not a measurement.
{"formula": "Nb14WFe", "space_group": "P4/mmm", "property": "magnetic ground state among collinear orders", "method": {"name": "r²SCAN", "program": "dft", "known_error": "On metals of V to Ni other than oxides and halides in our tests, it told rightly whether a magnet has a net moment or is an antiferromagnet in 82 of 96, made strong magnets' net moments 14% too large on average, and gave moments to 13 of 22 that have no magnetic order. Its competing phases and elements may have used any of our builds. Put on one zero, their energies agreed within 0.13 meV per atom in nine of ten, but about one magnetic run in fifty ended in another state."}, "notes": ["The moments are spins alone, and a site's is that within a sphere whose radius is about 0.4 of its atom's shortest bond.", "A label such as Nb1 counts that element's sites, in the structure's order.", "The values with spin–orbit coupling rest on a further run, with no atom moved and the spins started along c. All the others leave it out.", "Moments that are too large can reverse the polarisation's sign, as they do in iron.", "r²SCAN puts the magnetic metals Cr, Fe and Co too low in energy beside many of their compounds, so one that has been made can seem unstable, most of all where that element is among its competing phases.", "In our tests r²SCAN made most magnetic metals' net moments too large, a few by over half. A weak moment can be several times too large, and even a large one may not be real."], "caution": "Some of these results are doubtful; see the notes after them.", "values": {"magnetic_order": "ferromagnetic", "kind_of_order_is_decided_in_this_method": true, "net_moment_μB_per_formula_unit": 0.9, "magnetisation_T": 0.038, "site_moments_μB": {"Nb1": -0.15, "Nb2": 0.05, "Nb3": 0.05, "Nb5": -0.11, "Fe": 2.38}, "spin_polarisation_at_fermi_level_percent": -12, "with_spin_orbit": {"sizes_of_spin_moments_μB": {"Fe": 2.38}, "net_spin_moment_μB_per_formula_unit": 1.04}, "without_it_on_the_same_k_points": {"sizes_of_spin_moments_μB": {"Fe": 2.38}, "net_spin_moment_μB_per_formula_unit": 1.05}, "list_of_orders": [{"order": "parallel spins", "energy_meV_per_magnetic_atom": 0}, {"order": "spins opposed in 1/4 of the Fe–Fe pairs at 6.53 Å and none at 6.55 Å", "energy_meV_per_magnetic_atom": 15.9}, {"order": "spins opposed in all of the Fe–Fe pairs at 6.53 Å and none at 6.55 Å", "energy_meV_per_magnetic_atom": 37}, {"order": "spins opposed in half of the Fe–Fe pairs at 6.53 Å and none at 6.55 Å", "energy_meV_per_magnetic_atom": 41}]}, "structure": {"cell": {"a": 6.528, "c": 6.551}, "sites": [["Nb", "1a", 0, 0, 0], ["Nb", "1c", 0.5, 0.5, 0], ["Nb", "2e", 0, 0.5, 0.5], ["Nb", "2f", 0, 0.5, 0], ["Nb", "8r", 0.2505, 0.2505, 0.2551], ["W", "1b", 0, 0, 0.5], ["Fe", "1d", 0.5, 0.5, 0.5]], "relaxed_in": "r²SCAN", "starting_structure": "a calculated one from the Alexandria database"}, "ground_state": {"method": "r²SCAN", "program": "dft", "energy_above_hull_meV_per_atom": 27}, "notes_on_the_results": {"notes": ["By their coarse meshes of k-points, the list's energies can be several meV off.", "The polarisation is averaged over about 0.1 eV, and is negative since it favours the minority spin.", "This is the lowest state found from 12 collinear starts. The list's distances and energies, per Fe, are from rougher runs with fewer k-points, on the structure relaxed from parallel spins. With the two compared states relaxed and with the full k-points, the best other state of short period (spins opposed in all of the pairs at 6.53 Å and none at 6.55 Å) lies 39 meV per Fe higher. An order that turns over less often, as with two layers up and two down, or unevenly, as with one spin in four, lies closer to parallel spins, at +19.2 meV per Fe with the full k-points, but isn't counted as the best other state. The list leaves out further states, from +45 up."]}}